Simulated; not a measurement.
{"formula": "ZrCu3Zn9", "space_group": "C2/m", "property": "relaxed structure and formation energy", "method": {"name": "r²SCAN", "program": "dft", "known_error": "On alloys and other crystals with few anions or none in our tests, it missed measured formation enthalpies by 0.05 eV per atom and volumes by 1.5% on average. Its competing phases and elements may have used any of our builds. Put on one zero, their energies agreed within 0.13 meV per atom in nine of ten, but about one magnetic run in fifty ended in another state."}, "notes": ["A learned potential took the relaxation's first steps, and DFT finished it. No distortion of lower symmetry was looked for, except any that an order of spins or orbitals brings, so the crystal may be unstable against one.", "The hull is built from a list of measured and predicted phases of these elements, in the same method. Most of those were relaxed by a learned potential and then loosely by DFT, which in a few left the potential's cell as it was.", "In our tests the cohesive energies of 22 transition metals missed by 0.4 eV per atom on average, and a compound carries its elements' errors in proportion.", "The states at the Fermi level are averaged over about 0.1 eV.", "A label such as Cu1 counts that element's sites, in the structure's order.", "The formation energy is relative to ω-Zr (lower in r²SCAN than its usual form), fcc Cu and hcp Zn.", "Our list of phases has no other structure of this formula, so none was compared."], "structure": {"cell": {"a": 4.887, "b": 12.143, "c": 6.554, "beta": 111.79}, "sites": [["Zr", "2a", 0, 0, 0], ["Cu", "2d", 0, 0.5, 0.5], ["Cu", "4e", 0.25, 0.25, 0], ["Zn", "2c", 0, 0, 0.5], ["Zn", "8j", 0.103, 0.392, 0.2121], ["Zn", "8j", 0.177, 0.1754, 0.3433]], "relaxed_in": "r²SCAN", "before_relaxation": {"source": "a guess, made by putting other elements into another crystal's structure, and relaxing or resizing it with learned potentials", "space_group": "C2/m", "cell": {"a": 4.934, "b": 12.119, "c": 6.545, "beta": 111.9}, "sites": [["Zr", "2a", 0, 0, 0], ["Cu", "2d", 0, 0.5, 0.5], ["Cu", "4e", 0.25, 0.25, 0], ["Zn", "2c", 0, 0, 0.5], ["Zn", "8j", 0.103, 0.3925, 0.2113], ["Zn", "8j", 0.1781, 0.1749, 0.3414]]}}, "values": {"formation_energy_eV_per_atom": -0.195, "energy_above_hull_meV_per_atom": 0, "cohesive_energy_eV_per_atom": 2.55, "band_gap_eV": 0.0, "states_at_fermi_level_per_eV_per_atom": 0.29, "unenhanced_sommerfeld_coefficient_mJ_per_K2_per_mol_of_atoms": 0.69, "density_g_per_cm3": 8.0, "volume_Å3_per_atom": 13.89, "magnetic_order": "none", "dimensions_of_bonding": 3, "is_polar": false, "nearest_neighbours_Å": {"Cu–Cu": 2.44, "Cu–Zn": 2.44, "Zr–Zn": 2.98}, "neighbours": {"Zr": "14 Zn at 2.98 to 3.28 Å and 6 Cu (4 at 3.27 and 2 at 3.28 Å)", "Cu1": "10 Zn (2 at 2.44, 4 at 2.50 and 4 at 2.62 Å) and 2 Zr at 3.28 Å [icosahedron]", "Cu2": "2 Cu at 2.44 Å, 8 Zn at 2.47 to 2.60 Å and 2 Zr at 3.27 Å [icosahedron]", "Zn1": "2 Cu at 2.44 Å, 8 Zn (4 at 2.52 and 4 at 2.64 Å) and 2 Zr at 3.28 Å [icosahedron]", "Zn2": "3 Cu (1 at 2.47, 1 at 2.48 and 1 at 2.50 Å), 7 Zn at 2.52 to 2.83 Å and 2 Zr at 3.05 and 3.07 Å [distorted icosahedron]", "Zn3": "3 Cu (1 at 2.57, 1 at 2.60 and 1 at 2.62 Å), 10 Zn at 2.63 to 3.14 Å and 1 Zr at 2.98 Å"}, "lowest_mixture_of_other_formulas": [{"formula": "ZrCu4Zn8", "space_group": "I4/mmm", "share_of_atoms": 0.5, "formation_energy_eV_per_atom": -0.193, "structure_is_from": "Alexandria"}, {"formula": "ZrCu2Zn10", "space_group": "Fmmm", "share_of_atoms": 0.5, "formation_energy_eV_per_atom": -0.183, "structure_is_from": "Alexandria"}], "energy_above_that_mixture_meV_per_atom": -8}, "notes_on_the_results": {"notes": ["The relaxed crystal is itself among the listed phases, one built by analogy with a form of ScCu₃Zn₉.", "No lower state came from starting with parallel or opposed spins."]}, "run_times": {"relaxation_and_ground_state": ["The learned potential PET-MAD, first guess at the structure, which DFT may not use (13 atoms): 10 s on 4 vCPUs (Intel Xeon).", "r²SCAN single point, 2 runs (13 atoms): 19 s (48 k-points, spin-polarised) and 22 s (192 k-points, light settings) on 4 vCPUs (AMD EPYC).", "r²SCAN single point, 8 runs: from 11 s (13 atoms, 192 k-points, spin-polarised, light settings) to 45 s (26 atoms, 96 k-points, spin-polarised, light settings) on 16 vCPUs, summing to 3.2 min.", "r²SCAN relaxation, 2 runs (13 atoms): 16 s (240 k-points, 5 steps) and 32 s (560 k-points, 4 steps) on 16 vCPUs (AMD EPYC).", "r²SCAN single point with band energies (13 atoms, 288 k-points, bands at 368 k-points): 25 s on 16 vCPUs (AMD EPYC).", "Together these used 75 vCPU-minutes."]}}